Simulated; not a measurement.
{"formula": "LiZnPO4", "space_group": "Pna2_1", "property": "band gap", "method": {"name": "HSE06, without phonons or spin–orbit coupling, but for the values that name the coupling", "program": "dft"}, "notes": ["Coordinates of k are in the reciprocal axes of the conventional cell."], "values": {"band_gap_eV": 6.27, "gap_type": "direct", "valence_top_at": "Γ", "conduction_bottom_at": "Γ", "least_direct_gap_eV": 6.27, "band_gap_with_spin_orbit_eV": 6.27}, "structure": {"cell": {"a": 10.007, "b": 4.96, "c": 6.652}, "sites": [["Li", "4a", 0.1546, 0.1848, 0], ["Zn", "4a", 0.1551, 0.1851, 0.5004], ["P", "4a", 0.0935, 0.6833, 0.7502], ["O", "4a", 0.0559, 0.2433, 0.2519], ["O", "4a", 0.1143, 0.3749, 0.7492], ["O", "4a", 0.1594, 0.7988, 0.5588], ["O", "4a", 0.1603, 0.8003, 0.94]], "relaxed_in": "r²SCAN", "starting_structure": "a calculated one from the Materials Project"}, "ground_state": {"method": "r²SCAN", "program": "dft", "energy_above_hull_meV_per_atom": 0, "band_gap_eV": 4.93, "magnetic_order": "none"}, "notes_on_the_results": {"notes": ["The valence bands are as high at a point near k = (0, 0.19, 0), to within 0.01 eV.", "Spin–orbit coupling doesn't change the gap in r²SCAN on this structure, and so is taken not to change HSE06's."], "on_the_method": {"known_error": "In our tests on 19 crystals other than halides to which it gave over 6 eV, HSE06 missed the measured gap, mostly an edge of absorption, by 0.65 eV on average, and was usually too narrow."}}, "run_times": {"this_property": ["HSE06 single point with band energies (28 atoms, 16 k-points, bands at 5 k-points): 39 s on 16 vCPUs (AMD EPYC).", "r²SCAN+SOC single point with band energies (28 atoms, 36 k-points, with a search for the band edges over many further k-points): 94 s on 16 vCPUs (AMD EPYC).", "Together these used 35 vCPU-minutes.", "Of these, the runs added for a study of the band edges with spin–orbit coupling (methods run: r²SCAN+SOC) used 25 vCPU-minutes.", "A calculation may also rest on runs that weren't added for it."]}}